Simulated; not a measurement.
{"series": "HCOOH* → HCO* + OH* on Rh(211)", "what_changes": "the layer that covers the face", "about": "These values are gathered from the members' own records, and the series may have further members that aren't given here. A pair of members is compared in the methods that have both. The methods disagree on it if two put it in opposite orders, each by more than any stated margin, and it's otherwise too close to tell if one is within that margin. Signs are counted likewise. A percentage is null where the mean size is within the margin. Agreement between methods doesn't show that they're right.", "quantities": [{"quantity": "the top above the free molecule, in eV", "methods_and_checks": ["Plane-wave PAW DFT. rev-vdW-DF2 made the structures and vibrations, from starts that learned potentials proposed, and r²SCAN+rVV10, optB88-vdW and RPBE are single points on those structures. optB88-vdW is close kin to rev-vdW-DF2, so their agreement shows little. RPBE has no dispersion, so it binds large fragments too weakly, to the slab and to each other. A star marks what is adsorbed. Energies are electronic, with no zero-point energy unless they say so. PET-MAD ran with D3 dispersion. A covered cell keeps its whole layer, and no barrier to getting through that is counted. Against 15 barriers of small molecules on Ru, Rh, Ir and NiAl, derived from measurements (three are those of functionals that match molecular beams, one of them RPBE), the mean absolute error was 0.41 eV (46% of the mean size) in rev-vdW-DF2, 0.50 (55%) in r²SCAN+rVV10, 0.35 (39%) in optB88-vdW and 0.16 (18%) in RPBE. On average rev-vdW-DF2 put the 7 from the gas 0.56 eV (77%) too low, the 5 splittings on the surface 0.29 eV (31%) too low and the 3 recombinations 0.28 eV (22%) too high. In rev-vdW-DF2, 29 differences between them of over 0.2 eV (0.87 on average) were 58% off, and 86% had the right sign. So rev-vdW-DF2 missed our pass mark (0.2 eV and 25%, with differences under 50% off and 85% right in sign). RPBE met it. Trends between faces are barely tested. No measured case had a halogen, a precursor or a large ligand, or was on Mo or a silicide. That check is of clean faces. Among spectators only two values were checked, water's binding among O on Ru and CO's barrier to burning among O on Rh (with 0.44 of a layer, against the measured 0.5), and the mean absolute error was 0.18 eV (20% of the mean size) in rev-vdW-DF2, 0.33 (37%) in r²SCAN+rVV10, 0.18 (21%) in optB88-vdW and 0.27 (30%) in RPBE. These are too few for a pass."], "members": [{"member": "none", "rev-vdW-DF2": -0.35, "r²SCAN+rVV10": -0.59, "optB88-vdW": -0.39, "RPBE": 0.51}, {"member": "(Cp)*, 3 in the cell, or 1.7 a nm² (Cp is cyclopentadienyl, C5H5)", "note": "Its own record lists doubts.", "rev-vdW-DF2": -0.36, "r²SCAN+rVV10": -0.61, "optB88-vdW": -0.42, "RPBE": 0.55}, {"member": "(EtCp)*, 3 in the cell, or 1.7 a nm² (EtCp is ethylcyclopentadienyl, C7H9)", "note": "Its own record lists doubts.", "rev-vdW-DF2": -0.41, "r²SCAN+rVV10": -0.64, "optB88-vdW": -0.49, "RPBE": 0.51}, {"member": "(MeCp)*, 3 in the cell, or 1.7 a nm² (MeCp is methylcyclopentadienyl, C6H7)", "note": "Its own record lists doubts. ", "rev-vdW-DF2": -0.48, "r²SCAN+rVV10": -0.65, "optB88-vdW": -0.56, "RPBE": 0.21}, {"member": "acac*, 3 in the cell, or 1.7 a nm² (acac is acetylacetonate, C5H7O2)", "note": "Its own record lists doubts.", "rev-vdW-DF2": -0.45, "r²SCAN+rVV10": -0.68, "optB88-vdW": -0.52, "RPBE": 0.48}, {"member": "hfac*, 3 in the cell, or 1.7 a nm² (hfac is hexafluoroacetylacetonate, C5HO2F6)", "note": "Its own record lists doubts. ", "rev-vdW-DF2": -0.34, "r²SCAN+rVV10": -0.58, "optB88-vdW": -0.43, "RPBE": 0.67}, {"member": "CH2CHCH2*, 3 in the cell, or 2.8 a nm²", "note": "Its own record lists doubts. ", "rev-vdW-DF2": -0.05, "r²SCAN+rVV10": -0.27, "optB88-vdW": -0.16, "RPBE": 1.16}, {"member": "Cl*, 6 in the cell, or 5.6 a nm²", "note": "Its own record lists doubts. ", "rev-vdW-DF2": 0.44, "r²SCAN+rVV10": 0.16, "optB88-vdW": 0.39, "RPBE": 1.64}, {"member": "CO*, 10 in the cell, or 9.4 a nm²", "rev-vdW-DF2": 1.01, "r²SCAN+rVV10": 0.76, "optB88-vdW": 1.18, "RPBE": 2.87}], "agreement": {"margin": 0.05, "all methods but RPBE": {"on_each_member's_sign": {"agree": 8, "disagree": 0, "too_close_to_tell": 1}, "on_each_pair's_order": {"agree": 27, "disagree": 0, "too_close_to_tell": 9}}, "all methods": {"on_each_member's_sign": {"agree": 2, "disagree": 7}, "on_each_pair's_order": {"agree": 26, "disagree": 0, "too_close_to_tell": 10}}, "r²SCAN+rVV10 against rev-vdW-DF2": {"on_each_member's_sign": {"agree": 8, "disagree": 0, "too_close_to_tell": 1}, "on_each_pair's_order": {"agree": 27, "disagree": 0, "too_close_to_tell": 9}, "mean_difference": -0.234, "mean_absolute_difference_as_percent_of_the_mean_size": 54.2, "mean_absolute_difference_in_changes_between_members_as_percent_of_their_mean_size": 6.2}, "optB88-vdW against rev-vdW-DF2": {"on_each_member's_sign": {"agree": 8, "disagree": 0, "too_close_to_tell": 1}, "on_each_pair's_order": {"agree": 30, "disagree": 0, "too_close_to_tell": 6}, "mean_difference": -0.0456, "mean_absolute_difference_as_percent_of_the_mean_size": 19.3, "mean_absolute_difference_in_changes_between_members_as_percent_of_their_mean_size": 14.4}, "RPBE against rev-vdW-DF2": {"on_each_member's_sign": {"agree": 2, "disagree": 6, "too_close_to_tell": 1}, "on_each_pair's_order": {"agree": 28, "disagree": 0, "too_close_to_tell": 8}, "mean_difference": 1.07, "mean_absolute_difference_as_percent_of_the_mean_size": 246.5, "mean_absolute_difference_in_changes_between_members_as_percent_of_their_mean_size": 68.3}}}]}